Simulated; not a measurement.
{"formula": "Ir2Ga9", "space_group": "Pc", "property": "plasma frequency and Fermi velocity", "method": {"name": "r²SCAN", "program": "The DFT code and BoltzTraP2 26.3.1", "known_error": "In our tests on 28 metals, its plasma frequencies missed the measured ones by 13% in the median and were mostly too high, most of all in the magnets Fe and FeSn, at 1.7 and 2.6 times the measured."}, "notes": ["BoltzTraP2 interpolated the bands from 445 irreducible k-points. The sums over the Fermi surface are at 300 K, without spin–orbit coupling. The plasma frequency is Drude's, unscreened. All electrons are taken to have one mean free path λ, which isn't calculated. Correlations that make electrons heavier are left out."], "values": {"plasma_frequency_eV": 2.75, "rms_fermi_velocity_1e5_m_per_s": 4.76, "resistivity_times_mean_free_path_1e-16_ohm_m2": 33.8, "lowest_plasma_frequency_eV": 2.24, "highest_plasma_frequency_eV": 3.16, "resistivity_times_mean_free_path_along_best_axis_1e-16_ohm_m2": 28.0, "resistivity_times_mean_free_path_along_worst_axis_1e-16_ohm_m2": 45.2}, "structure": {"cell": {"a": 6.441, "b": 6.397, "c": 8.766, "beta": 93.6}, "sites": [["Ir", "2a", 0, 0.1157, 0], ["Ir", "2a", 0.482, 0.3791, 0.3361], ["Ga", "2a", 0.1462, 0.441, 0.1553], ["Ga", "2a", 0.1439, 0.2484, 0.4381], ["Ga", "2a", 0.3425, 0.2515, 0.8881], ["Ga", "2a", 0.3624, 0.9393, 0.6683], ["Ga", "2a", 0.551, 0.3734, 0.6226], ["Ga", "2a", 0.6304, 0.9729, 0.9621], ["Ga", "2a", 0.8041, 0.2252, 0.2279], ["Ga", "2a", 0.8244, 0.437, 0.8979], ["Ga", "2a", 0.9729, 0.1681, 0.7038]], "relaxed_in": "r²SCAN", "starting_structure": "a measured one from the Crystallography Open Database"}, "ground_state": {"method": "r²SCAN", "program": "dft", "energy_above_hull_meV_per_atom": 0, "magnetic_order": "none"}, "notes_on_the_results": {"notes": ["The plasma frequency is 3.16 eV at 4° from the normal to the bc plane, 2.79 at 4° from c and 2.24 along b, with a root mean square of 2.75.", "The resistivity times λ is 28.0 × 10⁻¹⁶ Ω m² at 7° from the normal to the bc plane, 32.4 at 7° from c and 45.2 along b, with a harmonic mean of 33.8."]}, "run_times": {"this_property": ["r²SCAN single point with band energies, 5 runs (22 atoms, 120 k-points): from 40 s (bands at 63 k-points) to 2.0 min (bands at 445 k-points) on 16 vCPUs (AMD EPYC), summing to 7.2 min.", "BoltzTraP2, band interpolation and Boltzmann transport, 3 runs (22 atoms): from 3 s (6 bands, 63 irreducible k-points) to 4 s (6 bands, 445 irreducible k-points) on 4 vCPUs (AMD EPYC), summing to 10 s.", "Together these used 1.9 vCPU-hours."]}}